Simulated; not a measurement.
{"formula": "SbAsTe3", "space_group": "Pnma", "property": "orbital make-up of the electronic states", "method": {"name": "r²SCAN+rVV10, with Löwdin's projections of the states", "program": "our DFT code", "known_error": "In our tests on 61 crystals, our DFT code and VASP agreed within 0.05 eV on a centre and 1 point on a share nine times in ten, but another choice of orbitals often changes a share by 10 to 60% of itself, and typically moves a centre by 0.1 eV, or by 0.3 for an early metal's d and 0.7 for a metal's p."}, "notes": ["Our DFT code projects the states on free atoms' orbitals, made orthogonal by Löwdin's method, and our own script averages over energy, so counts and shares are approximate.", "A shell's centre is the mean energy of the middle 80% of its filled states, over all its element's atoms, and its marks are the means around their 10% and 90% points. Its count includes its share of the bonds, so a formally empty shell has one too.", "Energies are from the valence-band top, and states are counted down to −17 eV. A shell may have gaps between its marks, so its centre is a mean and needn't be a level. Weight in a distant band can pull a mark far out, and the centre too.", "The shares of the highest filled and the lowest empty state are means over any states that are degenerate with them. Those within 0.3 eV can differ, since a flatter band nearby can outweigh that state.", "The rest of the states lies in shells that aren't named, such as most elements' outer s, or in no orbital, as between the atoms.", "These states are calculated without spin–orbit coupling, which would split Sb 5p and Te 5p.", "The remaining notes are on the crystal's structure and ground state.", "Without spin–orbit coupling, a narrow gap in r²SCAN+rVV10 of a compound of Sb, Te, Hg or Tl can be too wide as well as too narrow.", "With spin–orbit coupling a gap in r²SCAN+rVV10 is usually too narrow, so it needn't be nearer the real one than the gap without."], "caution": "The crystal's structure or ground state is in some doubt; see the notes after the results.", "structure": {"cell": {"a": 11.629, "b": 4.144, "c": 13.36}, "sites": [["Sb", "4c", 0.1664, 0.25, 0.0345], ["As", "4c", 0.0434, 0.25, 0.6205], ["Te", "4c", 0.1413, 0.25, 0.442], ["Te", "4c", 0.3241, 0.25, 0.2055], ["Te", "4c", 0.464, 0.25, 0.6371]], "relaxed_in": "r²SCAN+rVV10", "starting_structure": "a calculated one from the Alexandria database"}, "values": {"filled_shells": {"Sb 5s": {"electrons_per_atom": 1.9, "centre_eV": -9.03, "lower_mark_eV": -12.5, "upper_mark_eV": -2.3}, "Sb 5p": {"electrons_per_atom": 2.8, "centre_eV": -3.93, "lower_mark_eV": -9.4, "upper_mark_eV": -2.0}, "As 4s": {"electrons_per_atom": 1.9, "centre_eV": -10.83, "lower_mark_eV": -13.7, "upper_mark_eV": -3.5}, "As 4p": {"electrons_per_atom": 3.0, "centre_eV": -4.09, "lower_mark_eV": -9.2, "upper_mark_eV": -2.0}, "Te 5s": {"electrons_per_atom": 1.9, "centre_eV": -11.15, "lower_mark_eV": -13.1, "upper_mark_eV": -6.9}, "Te 5p": {"electrons_per_atom": 4.2, "centre_eV": -2.72, "lower_mark_eV": -6.1, "upper_mark_eV": -0.8}}, "shares_within_0.3_eV_of_the_valence_band_top_percent": {"Te 5p": 78, "Sb 5s": 10, "Sb 5p": 4, "As 4p": 3, "As 4s": 2, "Te 5s": 1, "the rest": 2}, "shares_within_0.3_eV_of_the_conduction_band_bottom_percent": {"Te 5p": 31, "Sb 5p": 30, "As 4p": 27, "Te 5s": 7, "Sb 5s": 1, "As 4s": 1, "the rest": 5}, "shares_of_the_highest_filled_state_percent": {"Te 5p": 77, "Sb 5s": 13, "Sb 5p": 4, "As 4p": 2, "As 4s": 1, "Te 5s": 1, "the rest": 2}, "shares_of_the_lowest_empty_state_percent": {"Sb 5p": 34, "Te 5p": 25, "As 4p": 23, "Te 5s": 9, "Sb 5s": 2, "As 4s": 1, "the rest": 7}}, "ground_state": {"method": "r²SCAN+rVV10", "program": "our DFT code", "energy_above_hull_meV_per_atom": 31, "magnetic_order": "none"}, "notes_on_the_results": {"notes": ["The remaining notes are on the crystal's structure and ground state.", "Another structure of this formula, one from Alexandria in space group Pnma too, whose strongest bonds, judged by their lengths, form chains, lies 20 meV per atom below the crystal.", "The ground state's band edges weren't searched for again with spin–orbit coupling, so its gap with that may be too wide."]}, "run_times": {"this_property": ["Our DFT code, r²SCAN+rVV10 single point with density of states (20 atoms, 63 k-points, 350-point k-mesh for the density of states): 80 s on 16 vCPUs (AMD EPYC)."]}}